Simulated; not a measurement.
{"formula": "CsBiMo2O8", "space_group": "P-3", "property": "refractive index and optical absorption", "method": {"name": "r²SCAN with spin–orbit coupling, by independent particles, with the shift that would give HSE06's gap without the coupling, and without excitons, local fields or phonons", "program": "dft", "known_error": "In our tests it missed 15 measured gaps of compounds of Tl, Pb or Bi by 0.4 eV on average, mostly too low, and eight refractive indices were 4% too high."}, "notes": ["Each transition is smeared by 0.1 eV, which limits how well an onset is placed.", "The onsets share the error of HSE06's gap. In our tests on 35 oxides of early transition metals to which it gave over 4 eV, HSE06's gap was always wider than the measured one, mostly an edge of absorption, by 1.0 eV on average.", "The remaining notes are on the crystal's structure and ground state.", "With spin–orbit coupling a gap in r²SCAN is usually too narrow, so it needn't be nearer the real one than the gap without."], "structure": {"cell": {"a": 6.028, "c": 8.326}, "sites": [["Cs", "1a", 0, 0, 0], ["Bi", "1b", 0, 0, 0.5], ["Mo", "2d", "1/3", "2/3", 0.2584], ["O", "2d", "1/3", "2/3", 0.0518], ["O", "6g", 0.1354, 0.3454, 0.3261]], "relaxed_in": "r²SCAN", "starting_structure": "a calculated one from the Alexandria database"}, "values": {"refractive_index_at_long_wavelengths": 1.89, "electronic_permittivity": 3.58, "refractive_index_at_589_nm": 1.95, "refractive_index_at_589_nm_by_polarisation": {"across c": 1.96, "along c": 1.95}, "birefringence_at_long_wavelengths": 0.002, "birefringence_at_589_nm": 0.009, "abbe_number": 20, "onset_of_direct_absorption_at_1_per_μm_eV": 4.22, "onset_above_band_gap_eV": 0.01, "onset_of_direct_absorption_at_10_per_μm_eV": 4.23, "direct_absorption_at_589_nm_per_μm": 0, "efficiency_of_an_ideal_solar_cell_0.5_μm_thick_by_direct_absorption_percent": 0.0}, "ground_state": {"method": "r²SCAN", "program": "dft", "energy_above_hull_meV_per_atom": 29, "magnetic_order": "none"}, "notes_on_the_results": {"notes": ["Every transition is moved up by 0.81 eV, which without the coupling would make the least direct gap 4.79 eV, as in HSE06. The coupling narrows r²SCAN's least direct gap by 0.58 eV, to 3.41 eV, which the shift makes 4.22 eV. It narrows r²SCAN's band gap by 0.52 eV, and the same change turns the 4.73 eV in HSE06 into 4.21 eV.", "Up to 11 eV, the mean ε₂, smoothed by 0.1 eV, has 5 peaks, of which the lowest in energy and the most prominent are 2.5 at 4.4 eV, 2.7 at 5.1 eV, 5.3 at 6.2 eV and 4.9 at 8.2 eV.", "Without the coupling, by the same functional and shift, absorption would reach 1 per μm at 4.79 eV, which is 0.06 eV above its band gap of 4.73 eV; the index at 589 nm would be 1.93; the Abbe number would be 22.6; a film's efficiency would be 0.0%.", "The remaining notes are on the crystal's structure and ground state.", "The crystal lies 29 meV per atom above another structure of this formula, one from the Materials Project in space group Pccm.", "Without spin–orbit coupling, a wide gap in r²SCAN of an oxide of Bi is typically within about 10% of the measured edge of absorption."]}, "run_times": {"this_property": ["r²SCAN single point (12 atoms, 36 k-points): 7 s on 4 vCPUs (Intel Xeon).", "HSE06 single point with band energies (12 atoms, 18 k-points, bands at 4 k-points): 22 s on 16 vCPUs (Intel Xeon).", "r²SCAN+SOC single point with band energies (12 atoms, 36 k-points, with a search for the band edges over many further k-points): 14 s on 16 vCPUs (Intel Xeon).", "r²SCAN+SOC single point with independent-particle optics (12 atoms, 81 k-points, 2,187-point k-mesh for the optics, 220 bands): 4.5 min on 16 vCPUs (AMD EPYC).", "r²SCAN single point with independent-particle optics (12 atoms, 81 k-points, 2,187-point k-mesh for the optics, 110 bands): 80 s on 16 vCPUs (Intel Xeon).", "r²SCAN single point with independent-particle optics (12 atoms, 81 k-points, 110 bands, k·p interpolation between the k-points): 69 s on 4 vCPUs (Intel Xeon).", "Together these used 1.8 vCPU-hours."]}}